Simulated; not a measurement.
{"formula": "Li4Ca2MgSi2N6", "space_group": "C2/m", "property": "effective masses", "method": {"name": "r²SCAN without spin–orbit coupling or phonons, as the bare bands' conductivity masses, averaged over each edge's carriers at 300 K", "program": "The DFT code and BoltzTraP2 26.3.1", "known_error": "In our tests against HSE06 with spin–orbit coupling, r²SCAN's mean masses were 8% off for the electrons of 12 semiconductors and 13% off for the holes of nine, which were mostly too light."}, "notes": ["A carrier's mass is the harmonic mean over directions.", "The distance to the next band is the least at one k-point, among the states within 0.1 eV of the edge.", "Coordinates of k are in the reciprocal axes of the conventional cell.", "The remaining notes are on the crystal's structure and ground state.", "The gap in r²SCAN is typically 20 to 30% too narrow, by our tests."], "values": {"electron_mass_mₑ": 0.77, "electron_masses_by_direction_mₑ": {"along b": 0.37, "at 8° from the normal to the bc plane": 1.1, "at 8° from c": 3.2}, "electron_density_of_states_mass_mₑ": 1.1, "effective_density_of_conduction_states_at_300_K_per_cm3": 2.9e+19, "conduction_bottom_at": "zone-boundary point k = (0, 1, 0)", "distance_to_the_next_conduction_band_eV": 0.44, "hole_mass_mₑ": 2.2, "hole_masses_by_direction_mₑ": {"at 17° from [10−1]": 1.8, "along b": 2.0, "at 19° from [101]": 2.9}, "hole_density_of_states_mass_mₑ": 3.9, "effective_density_of_valence_states_at_300_K_per_cm3": 1.9e+20, "valence_top_at": "near k = (0.24, 1, 0.21)", "distance_to_the_next_valence_band_eV": 0.18}, "structure": {"cell": {"a": 5.876, "b": 9.774, "c": 5.597, "beta": 94.88}, "sites": [["Li", "8j", 0.1611, 0.1711, 0.6244], ["Ca", "4g", 0, 0.3221, 0], ["Mg", "2a", 0, 0, 0], ["Si", "4i", 0.3213, 0, 0.3674], ["N", "4i", 0.378, 0, 0.6873], ["N", "8j", 0.1776, 0.1442, 0.2521]], "relaxed_in": "r²SCAN", "starting_structure": "a calculated one from the Materials Project"}, "ground_state": {"method": "r²SCAN", "program": "dft", "energy_above_hull_meV_per_atom": 0, "magnetic_order": "none"}, "run_times": {"this_property": ["r²SCAN single point with band energies, 5 runs (15 atoms, 60 k-points): from 8 s (bands at 255 k-points) to 14 s (bands at 320 k-points) on 16 vCPUs (AMD EPYC), summing to 55 s.", "r²SCAN single point with band energies (15 atoms, 60 k-points, bands at 1 k-point): 8 s on 4 vCPUs (AMD EPYC).", "BoltzTraP2, band interpolation and Boltzmann transport (15 atoms, 5 bands, 613 irreducible k-points): 12 s on 4 vCPUs (Intel Xeon).", "Together these used 16 vCPU-minutes."]}}